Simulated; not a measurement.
{"material": "Zr₂Ni on ZnS(110)", "family": "metallic compounds on III–V and II–VI semiconductors", "design": {"semiconductor": "ZnS", "face": "(110)", "contact": "Zr2Ni"}, "name": "Zr₂Ni on ZnS(110)", "semiconductor": "ZnS", "semiconductor_face": "(110)", "contact": "Zr2Ni", "contact_structure": "relaxed from COD 1539772", "contact_space_group": "I4/mcm", "spin": "none, so any magnetic order is left out", "terminating_element": null, "segregated_element": null, "method": "Periodic cells of alternating semiconductor and contact, each with two interfaces and its own orientation of the contact, which takes the strain. The learned potential PET-MAD chose each cell's endings and arrangement. Our DFT code then relaxed all but the semiconductor's middle in r²SCAN (PAW, 480 eV). A barrier joins r²SCAN's Fermi level to the bulk's HSE06 band edges through the electrostatic potential in that middle, with spin–orbit coupling in the valence edge. It and the interface energy are means of the cell's two interfaces. The interface energy is against the bulk semiconductor and the strained contact, whose strain energy is the learned potential's, at the chemical potentials given, which are in the middle of any range that is left free, and against the pure element for any added atoms. That with no reservoir has each cell at the potentials that favour it least, of those that the two crystals allow. A relaxation has settled once its forces are under 0.12 eV/Å and the next step promises under 0.03 eV, or once they are under 0.35 eV/Å and two steps have gained under 0.03 eV.", "check_against_measurements": {"summary": "This method failed its comparison with measurements on such contacts. Against 47 published barriers of cleanly laid contacts on III–V crystals, nearly all pure metals and two on an antimony-covered face, it was 0.30 eV off (root mean square), and 0.19 eV too low on average. The difference between two contacts on one crystal was 0.22 eV off, which is worse than the 0.17 eV of predicting none, though the difference between two semiconductors under one metal did beat that. These compounds, the ordered alloys and interface energies are unchecked. So these values are this method's, and aren't known to be a real contact's.", "properties": {}}, "notes": ["every interface is clean and at 0 K; the search lets the outer 3 to 4 Å of each crystal mix, which for a reactive metal can take up most or all of the contact, as that may be only 11 Å thick", "the search is short and can miss the lowest arrangement, and the barriers have no image lowering or band bending", "the k-mesh is shifted to leave out the zone's centre, so states at a band's very edge aren't sampled; a negative barrier means that the Fermi level lies in the band, and its size is rough", "VASP supplied the band edges' small steps from the k-mesh to the true extrema, and the spin–orbit shift", "the comparison with measurements above has no II–VI crystal; in a separate one, electron barriers on ZnS, ZnTe and CdTe were nearly 0.4 eV too low"], "caution": "Some of these results are doubtful; see the notes after them.", "electron_barrier_eV": 0.97, "hole_barrier_eV": 2.38, "hse06_band_gap_eV": 3.36, "interface_energy_J_per_m2": -0.57, "interface_energy_with_no_reservoir_J_per_m2": 0.16, "values_are": "means over the cells", "cells_without_a_result": 0, "barrier_standard_error_eV": 0.09, "barrier_standard_error_is": "from the difference between a cell's two interfaces", "chemical_potentials_against_the_elements_eV": {"Zn": -0.98, "S": -0.98, "Zr": -0.23, "Ni": -0.47}, "cells": [{"contact_face": "(112)", "contact_strains_percent": [4.1, 2.2], "area_angstrom2": 102.6, "formula": "Ni20S68Zn60Zr44", "electron_barrier_eV": 1.01, "hole_barrier_eV": 2.35, "interface_energy_J_per_m2": -0.71, "rough_electron_barriers_at_the_semiconductors_upper_and_lower_faces_from_the_field_in_its_middle_eV": [1.24, 0.78], "k_mesh": [6, 2, 1], "largest_force_eV_per_angstrom": 0.103, "relaxation_settled": true, "thickest_mixed_layer_angstrom": 2.5, "contact_atoms": 64, "contact_atoms_over_3.6_angstrom_from_the_semiconductors": 28, "structure_from_the_learned_potential": {"lattice_angstrom": [[0.0, 5.388, 0.0], [-19.049, 0.0, 0.0], [2.967, -0.189, 36.229]], "species": ["Zr", "Zr", "S", "Zr", "Zr", "Ni", "Ni", "Ni", "Ni", "Zr", "Zr", "Zr", "S", "S", "Zr", "Zr", "Zr", "S", "S", "Zr", "S", "S", "Zn", "Zn", "S", "S", "Zn", "S", "S", "S", "Zn", "Zn", "Zn", "Zn", "Zn", "Zn", "Zn", "Zn", "S", "S", "S", "S", "S", "S", "S", "S", "S", "S", "Zn", "Zn", "Zn", "Zn", "Zn", "S", "S", "S", "S", "S", "Zn", "Zn", "Zn", "Zn", "Zn", "S", "S", "S", "S", "S", "Zn", "Zn", "Zn", "Zn", "Zn", "S", "S", "S", "S", "S", "Zn", "Zn", "Zn", "Zn", "Zn", "S", "S", "S", "S", "S", "Zn", "Zn", "Zn", "Zn", "Zn", "S", "S", "S", "S", "S", "Zn", "Zn", "Zn", "Zn", "Zn", "S", "S", "S", "S", "S", "Zn", "Zn", "Zn", "Zn", "Zn", "S", "S", "S", "S", "S", "Zn", "Zn", "Zn", "Zn", "Zn", "Zn", "Zn", "Zn", "S", "S", "Zn", "Zn", "S", "S", "S", "S", "S", "S", "S", "S", "Zr", "Zr", "Zr", "Zr", "Zn", "Zn", "Zn", "Zr", "S", "Zr", "Zn", "Zr", "Zr", "Zr", "Ni", "Ni", "Ni", "Ni", "Zr", "Zr", "Zr", "Zr", "Zr", "Zr", "Ni", "Ni", "Ni", "Ni", "Zr", "Zr", "Zr", "Zr", "Zr", "Zr", "Zr", "Zr", "Ni", "Ni", "Ni", "Ni", "Zr", "Zr", "Zr", "Zr", "Zr", "Zr", "Zr", "Zr", "Ni", "Ni", "Ni", "Ni", "Zr", "Zr"], "cartesian_positions_angstrom": [[-5.543, 2.463, -14.843], [-15.274, 2.16, -14.825], [-4.499, 5.497, -13.986], [-10.18, 3.754, -13.762], [-1.138, 4.071, -13.523], [-13.09, 2.031, -13.468], [-1.041, 1.495, -13.4], [-17.526, 2.155, -13.435], [-7.826, 2.431, -13.319], [-16.811, 4.751, -13.316], [-13.473, 4.651, -13.316], [-6.991, 5.02, -13.088], [-9.563, 1.036, -13.27], [-5.82, 2.807, -12.372], [-3.301, 1.613, -12.104], [-15.153, 1.91, -11.744], [-11.488, 1.67, -11.67], [-11.522, 4.32, -11.474], [-18.593, 4.313, -11.409], [-18.731, 1.618, -11.345], [-2.913, 4.241, -11.33], [-15.12, 4.511, -11.355], [-8.603, 3.528, -11.246], [-7.632, 5.325, -9.897], [-1.82, 1.522, -9.739], [-5.65, 1.231, -9.637], [-1.048, 4.72, -9.689], [-9.528, 1.572, -9.674], [-13.237, 1.534, -9.588], [-16.822, 1.651, -9.618], [-4.064, 5.07, -9.479], [-11.315, 5.434, -9.323], [-15.129, 5.5, -9.255], [-5.766, 2.555, -7.707], [-1.901, 2.58, -7.596], [-9.443, 2.733, -7.633], [-17.151, 2.802, -7.642], [-13.287, 2.783, -7.596], [-7.565, 4.072, -7.733], [-0.083, 4.041, -7.677], [-11.367, 4.08, -7.544], [-3.816, 3.897, -7.572], [-15.203, 4.101, -7.506], [-13.315, 1.384, -5.737], [-9.482, 1.364, -5.75], [-5.728, 1.33, -5.728], [-1.929, 1.29, -5.714], [-17.175, 1.387, -5.768], [-11.391, 0.061, -5.643], [-7.6, -0.058, -5.754], [-3.857, -0.035, -5.714], [-0.012, -0.01, -5.722], [-15.242, 0.083, -5.626], [-11.43, 4.041, -3.81], [-7.62, 4.041, -3.81], [-3.81, 4.041, -3.81], [0.0, 4.041, -3.81], [-15.24, 4.041, -3.81], [-9.525, 2.694, -3.81], [-5.715, 2.694, -3.81], [-1.905, 2.694, -3.81], [-17.144, 2.694, -3.81], [-13.335, 2.694, -3.81], [-9.525, 1.347, -1.905], [-5.715, 1.347, -1.905], [-1.905, 1.347, -1.905], [-17.144, 1.347, -1.905], [-13.335, 1.347, -1.905], [-7.62, 0.0, -1.905], [-3.81, 0.0, -1.905], [0.0, 0.0, -1.905], [-15.24, 0.0, -1.905], [-11.43, 0.0, -1.905], [-7.62, 4.041, 0.0], [-3.81, 4.041, 0.0], [0.0, 4.041, 0.0], [-15.24, 4.041, 0.0], [-11.43, 4.041, 0.0], [-5.715, 2.694, 0.0], [-1.905, 2.694, 0.0], [-17.144, 2.694, 0.0], [-13.335, 2.694, 0.0], [-9.525, 2.694, 0.0], [-5.715, 1.347, 1.905], [-1.905, 1.347, 1.905], [-17.144, 1.347, 1.905], [-13.335, 1.347, 1.905], [-9.525, 1.347, 1.905], [-3.81, 0.0, 1.905], [0.0, 0.0, 1.905], [-15.24, 0.0, 1.905], [-11.43, 0.0, 1.905], [-7.62, 0.0, 1.905], [-3.81, 4.041, 3.81], [0.0, 4.041, 3.81], [-15.24, 4.041, 3.81], [-11.43, 4.041, 3.81], [-7.62, 4.041, 3.81], [-1.905, 2.694, 3.81], [-17.144, 2.694, 3.81], [-13.335, 2.694, 3.81], [-9.525, 2.694, 3.81], [-5.715, 2.694, 3.81], [-1.884, 1.356, 5.756], [-17.149, 1.367, 5.774], [-13.353, 1.357, 5.749], [-9.552, 1.353, 5.712], [-5.688, 1.343, 5.7], [0.012, -0.01, 5.736], [-15.257, -0.005, 5.725], [-11.452, 0.004, 5.712], [-7.624, 0.06, 5.626], [-3.778, 0.004, 5.698], [-7.621, 4.009, 7.429], [-3.768, 4.033, 7.601], [-15.251, 4.036, 7.657], [-11.449, 4.061, 7.642], [-0.018, 4.042, 7.679], [-5.686, 2.729, 7.571], [-9.554, 2.718, 7.607], [-13.327, 2.702, 7.666], [-1.894, 2.66, 7.701], [-17.173, 2.683, 7.734], [-7.604, 5.474, 9.185], [-15.241, 5.522, 9.417], [-3.758, 5.386, 9.457], [-5.659, 1.32, 9.446], [-9.53, 1.322, 9.498], [-11.42, 5.378, 9.554], [-0.025, 5.388, 9.553], [-13.289, 1.428, 9.65], [-17.186, 1.378, 9.704], [-1.915, 1.411, 9.721], [-7.557, 3.74, 10.743], [-11.136, 4.034, 11.467], [-15.041, 4.379, 11.487], [-3.99, 4.091, 11.393], [-0.107, 4.157, 11.628], [-9.282, 2.333, 11.934], [-5.824, 2.324, 11.868], [-13.269, 2.665, 12.031], [-2.11, 2.495, 12.172], [-7.624, 5.373, 12.364], [-18.23, 1.057, 12.254], [-15.75, 1.02, 12.438], [-16.946, 3.639, 13.142], [-11.551, 1.278, 13.144], [-4.247, 5.004, 13.834], [-7.507, 3.528, 14.035], [-10.334, 4.755, 14.077], [-13.754, 5.123, 14.03], [-1.027, 5.055, 13.984], [-0.308, 2.189, 14.062], [-14.683, 2.295, 14.187], [-5.014, 2.229, 14.208], [-9.697, 2.131, 14.449], [-7.315, 0.907, 14.843], [-16.999, 0.865, 14.865], [-2.64, 2.313, 15.278], [-12.23, 2.304, 15.446], [-18.509, 3.627, 16.189], [-8.929, 3.541, 16.562], [-0.273, 0.892, 16.277], [-9.728, 0.725, 16.448], [-5.017, 0.793, 16.279], [-14.551, 0.866, 16.286], [-5.809, 3.592, 16.329], [-15.395, 3.664, 16.285], [-2.64, 4.962, 16.805], [-12.14, 4.92, 16.986], [-16.988, 0.932, 17.856], [-7.374, 0.863, 17.897], [-13.743, 2.156, 18.478], [-4.078, 2.252, 18.431], [-14.595, 4.88, 18.522], [-4.918, 4.897, 18.47], [-0.278, 4.983, 18.479], [-9.772, 4.853, 18.703], [-1.053, 2.293, 18.456], [-10.648, 2.068, 18.588], [-17.066, 3.582, 19.404], [-7.236, 3.528, 19.393], [-12.222, 4.684, 20.019], [-2.631, 4.989, 19.841], [-8.728, 0.773, 20.882], [-18.639, 0.963, 20.797], [-9.687, 3.415, 20.756], [-0.306, 3.675, 20.82], [-14.691, 3.508, 20.736], [-4.847, 3.634, 20.814], [-15.498, 0.78, 20.712], [-5.589, 0.858, 20.616]]}, "structure_relaxed_in_r2scan": {"lattice_angstrom": [[0.0, 5.388, 0.0], [-19.049, 0.0, 0.0], [2.957, -0.24, 36.166]], "species": ["Zr", "Zr", "S", "Zr", "Zr", "Ni", "Ni", "Ni", "Ni", "Zr", "Zr", "Zr", "S", "S", "Zr", "Zr", "Zr", "S", "S", "Zr", "S", "S", "Zn", "Zn", "S", "S", "Zn", "S", "S", "S", "Zn", "Zn", "Zn", "Zn", "Zn", "Zn", "Zn", "Zn", "S", "S", "S", "S", "S", "S", "S", "S", "S", "S", "Zn", "Zn", "Zn", "Zn", "Zn", "S", "S", "S", "S", "S", "Zn", "Zn", "Zn", "Zn", "Zn", "S", "S", "S", "S", "S", "Zn", "Zn", "Zn", "Zn", "Zn", "S", "S", "S", "S", "S", "Zn", "Zn", "Zn", "Zn", "Zn", "S", "S", "S", "S", "S", "Zn", "Zn", "Zn", "Zn", "Zn", "S", "S", "S", "S", "S", "Zn", "Zn", "Zn", "Zn", "Zn", "S", "S", "S", "S", "S", "Zn", "Zn", "Zn", "Zn", "Zn", "S", "S", "S", "S", "S", "Zn", "Zn", "Zn", "Zn", "Zn", "Zn", "Zn", "Zn", "S", "S", "Zn", "Zn", "S", "S", "S", "S", "S", "S", "S", "S", "Zr", "Zr", "Zr", "Zr", "Zn", "Zn", "Zn", "Zr", "S", "Zr", "Zn", "Zr", "Zr", "Zr", "Ni", "Ni", "Ni", "Ni", "Zr", "Zr", "Zr", "Zr", "Zr", "Zr", "Ni", "Ni", "Ni", "Ni", "Zr", "Zr", "Zr", "Zr", "Zr", "Zr", "Zr", "Zr", "Ni", "Ni", "Ni", "Ni", "Zr", "Zr", "Zr", "Zr", "Zr", "Zr", "Zr", "Zr", "Ni", "Ni", "Ni", "Ni", "Zr", "Zr"], "cartesian_positions_angstrom": [[-5.589, 2.443, -14.849], [-15.224, 2.048, -14.853], [-4.49, 5.502, -13.993], [-10.125, 3.78, -13.772], [-1.285, 4.231, -13.38], [-13.046, 1.997, -13.504], [-1.141, 1.698, -13.448], [-17.467, 2.026, -13.485], [-7.855, 2.352, -13.259], [-16.808, 4.596, -13.343], [-13.466, 4.577, -13.349], [-6.964, 5.025, -13.092], [-9.632, 1.066, -13.316], [-5.852, 2.78, -12.381], [-3.369, 1.616, -12.063], [-15.163, 1.844, -11.8], [-11.541, 1.629, -11.715], [-11.525, 4.272, -11.465], [-18.588, 4.336, -11.408], [-18.742, 1.639, -11.471], [-2.976, 4.243, -11.296], [-15.115, 4.458, -11.383], [-8.558, 3.507, -11.213], [-7.56, 5.312, -9.885], [-1.869, 1.508, -9.696], [-5.636, 1.277, -9.581], [-1.014, 4.741, -9.693], [-9.508, 1.555, -9.691], [-13.245, 1.474, -9.581], [-16.862, 1.626, -9.645], [-3.936, 5.24, -9.381], [-11.297, 5.399, -9.328], [-15.174, 5.466, -9.286], [-5.772, 2.599, -7.686], [-1.905, 2.598, -7.577], [-9.433, 2.706, -7.66], [-17.148, 2.775, -7.681], [-13.287, 2.753, -7.627], [-7.578, 4.081, -7.701], [-0.072, 4.037, -7.673], [-11.369, 4.057, -7.538], [-3.806, 3.93, -7.541], [-15.205, 4.082, -7.518], [-13.318, 1.38, -5.73], [-9.49, 1.364, -5.739], [-5.728, 1.34, -5.711], [-1.92, 1.294, -5.696], [-17.169, 1.386, -5.766], [-11.397, 0.055, -5.659], [-7.606, -0.046, -5.754], [-3.856, -0.017, -5.704], [-0.004, -0.01, -5.733], [-15.242, 0.074, -5.648], [-11.43, 4.041, -3.81], [-7.62, 4.041, -3.81], [-3.81, 4.041, -3.81], [0.0, 4.041, -3.81], [-15.24, 4.041, -3.81], [-9.525, 2.694, -3.81], [-5.715, 2.694, -3.81], [-1.905, 2.694, -3.81], [-17.144, 2.694, -3.81], [-13.335, 2.694, -3.81], [-9.525, 1.347, -1.905], [-5.715, 1.347, -1.905], [-1.905, 1.347, -1.905], [-17.144, 1.347, -1.905], [-13.335, 1.347, -1.905], [-7.62, 0.0, -1.905], [-3.81, 0.0, -1.905], [0.0, 0.0, -1.905], [-15.24, 0.0, -1.905], [-11.43, 0.0, -1.905], [-7.62, 4.041, 0.0], [-3.81, 4.041, 0.0], [0.0, 4.041, 0.0], [-15.24, 4.041, 0.0], [-11.43, 4.041, 0.0], [-5.715, 2.694, 0.0], [-1.905, 2.694, 0.0], [-17.144, 2.694, 0.0], [-13.335, 2.694, 0.0], [-9.525, 2.694, 0.0], [-5.715, 1.347, 1.905], [-1.905, 1.347, 1.905], [-17.144, 1.347, 1.905], [-13.335, 1.347, 1.905], [-9.525, 1.347, 1.905], [-3.81, 0.0, 1.905], [0.0, 0.0, 1.905], [-15.24, 0.0, 1.905], [-11.43, 0.0, 1.905], [-7.62, 0.0, 1.905], [-3.81, 4.041, 3.81], [0.0, 4.041, 3.81], [-15.24, 4.041, 3.81], [-11.43, 4.041, 3.81], [-7.62, 4.041, 3.81], [-1.905, 2.694, 3.81], [-17.144, 2.694, 3.81], [-13.335, 2.694, 3.81], [-9.525, 2.694, 3.81], [-5.715, 2.694, 3.81], [-1.885, 1.363, 5.746], [-17.145, 1.377, 5.758], [-13.351, 1.363, 5.743], [-9.548, 1.356, 5.711], [-5.689, 1.348, 5.701], [0.015, 0.001, 5.735], [-15.256, 0.002, 5.732], [-11.451, 0.008, 5.715], [-7.623, 0.061, 5.634], [-3.779, 0.009, 5.704], [-7.619, 4.003, 7.422], [-3.772, 4.042, 7.598], [-15.242, 4.058, 7.659], [-11.448, 4.058, 7.625], [-0.01, 4.062, 7.664], [-5.683, 2.724, 7.599], [-9.554, 2.71, 7.632], [-13.333, 2.703, 7.679], [-1.887, 2.676, 7.702], [-17.162, 2.699, 7.734], [-7.623, 5.465, 9.199], [-15.235, 5.553, 9.436], [-3.736, 5.41, 9.463], [-5.67, 1.306, 9.466], [-9.538, 1.315, 9.509], [-11.434, 5.384, 9.538], [-0.012, 5.461, 9.52], [-13.286, 1.452, 9.656], [-17.166, 1.412, 9.676], [-1.908, 1.447, 9.701], [-7.634, 3.703, 10.724], [-11.111, 4.013, 11.424], [-15.019, 4.426, 11.522], [-3.96, 4.076, 11.359], [-0.058, 4.233, 11.586], [-9.334, 2.302, 12.022], [-5.838, 2.414, 11.864], [-13.267, 2.725, 12.091], [-1.989, 2.609, 12.225], [-7.57, 5.348, 12.32], [-18.249, 1.069, 12.31], [-15.765, 1.048, 12.498], [-16.931, 3.656, 13.189], [-11.672, 1.216, 13.14], [-4.178, 5.009, 13.814], [-7.506, 3.561, 14.037], [-10.349, 4.775, 14.052], [-13.771, 5.179, 14.087], [-1.009, 5.076, 14.017], [-0.255, 2.222, 14.158], [-14.751, 2.368, 14.269], [-4.968, 2.203, 14.176], [-9.755, 2.185, 14.507], [-7.312, 0.94, 14.761], [-17.015, 0.832, 14.936], [-2.61, 2.287, 15.31], [-12.261, 2.394, 15.451], [-18.496, 3.606, 16.252], [-8.898, 3.547, 16.524], [-0.272, 0.888, 16.312], [-9.722, 0.712, 16.431], [-5.009, 0.776, 16.214], [-14.589, 0.922, 16.354], [-5.803, 3.561, 16.273], [-15.388, 3.686, 16.379], [-2.639, 4.935, 16.81], [-12.12, 4.978, 17.016], [-16.988, 0.923, 17.907], [-7.357, 0.819, 17.847], [-13.702, 2.104, 18.487], [-4.091, 2.224, 18.355], [-14.578, 4.854, 18.548], [-4.942, 4.866, 18.404], [-0.295, 4.93, 18.457], [-9.754, 4.818, 18.665], [-1.104, 2.257, 18.439], [-10.634, 2.057, 18.556], [-17.132, 3.536, 19.465], [-7.218, 3.473, 19.308], [-12.206, 4.543, 19.974], [-2.668, 4.954, 19.798], [-8.714, 0.706, 20.802], [-18.68, 0.958, 20.723], [-9.622, 3.32, 20.676], [-0.399, 3.689, 20.807], [-14.696, 3.345, 20.649], [-4.885, 3.607, 20.768], [-15.57, 0.664, 20.689], [-5.574, 0.808, 20.577]]}}, {"contact_face": "(110)", "contact_strains_percent": [4.7, 2.1], "area_angstrom2": 102.6, "formula": "Ni24S68Zn59Zr48", "electron_barrier_eV": 0.88, "hole_barrier_eV": 2.48, "interface_energy_J_per_m2": -0.57, "rough_electron_barriers_at_the_semiconductors_upper_and_lower_faces_from_the_field_in_its_middle_eV": [0.77, 0.98], "k_mesh": [6, 2, 1], "largest_force_eV_per_angstrom": 0.067, "relaxation_settled": true, "thickest_mixed_layer_angstrom": 3.2, "contact_atoms": 72, "contact_atoms_over_3.6_angstrom_from_the_semiconductors": 31, "structure_from_the_learned_potential": {"lattice_angstrom": [[0.0, 5.388, 0.0], [-19.049, 0.0, 0.0], [-0.74, -1.688, 37.305]], "species": ["Zr", "Zr", "Zr", "Zr", "Zr", "Zr", "Zr", "Zr", "Ni", "Ni", "Ni", "Zn", "Zr", "Ni", "S", "Ni", "Zr", "Ni", "Ni", "S", "Ni", "Zr", "Zr", "Zr", "Zr", "Zr", "S", "Zr", "Zn", "S", "S", "S", "S", "S", "S", "S", "S", "S", "Zn", "Zn", "Zn", "Zn", "Zn", "Zn", "Zn", "Zn", "Zn", "Zn", "S", "S", "S", "S", "S", "S", "S", "S", "S", "S", "Zn", "Zn", "Zn", "Zn", "Zn", "S", "S", "S", "S", "S", "Zn", "Zn", "Zn", "Zn", "Zn", "S", "S", "S", "S", "S", "Zn", "Zn", "Zn", "Zn", "Zn", "S", "S", "S", "S", "S", "Zn", "Zn", "Zn", "Zn", "Zn", "S", "S", "S", "S", "S", "Zn", "Zn", "Zn", "Zn", "Zn", "S", "S", "S", "S", "S", "Zn", "Zn", "Zn", "Zn", "Zn", "S", "S", "S", "S", "S", "Zn", "Zn", "Zn", "Zn", "Zn", "S", "S", "S", "S", "S", "Zn", "Zn", "Zn", "Zn", "Zn", "Zn", "Zn", "Zn", "S", "Zn", "Zn", "S", "S", "S", "S", "S", "S", "Zr", "Zn", "S", "S", "S", "Zr", "Zr", "Zr", "Zr", "Zr", "Zr", "Zr", "Ni", "S", "Zr", "Zr", "Zr", "Zr", "Ni", "Zn", "Ni", "Ni", "Ni", "Ni", "Ni", "Ni", "Zr", "Zr", "Zr", "Zr", "Zr", "Zr", "Zr", "Zr", "Zr", "Zr", "Zr", "Zr", "Zr", "Zr", "Zr", "Zr", "Ni", "Ni", "Ni", "Ni", "Ni", "Ni", "Ni", "Ni", "Zr", "Zr", "Zr", "Zr"], "cartesian_positions_angstrom": [[-6.215, 3.058, -16.303], [-16.12, 3.45, -15.572], [-17.616, 0.695, -15.443], [-3.17, 3.592, -15.598], [-8.053, 0.372, -15.573], [-13.057, 3.214, -15.46], [-1.608, 0.908, -15.473], [-11.38, 0.494, -15.357], [-0.581, 3.886, -14.63], [-10.65, 3.119, -14.653], [-4.016, 1.538, -14.526], [-8.14, 3.081, -14.511], [-14.509, 0.483, -14.025], [-6.286, 1.615, -13.909], [-16.48, 2.069, -13.312], [-2.799, 5.179, -13.402], [-5.758, 4.4, -13.434], [-14.482, 3.11, -13.162], [-12.398, 4.526, -13.178], [-9.867, 1.634, -13.145], [-0.471, 0.275, -12.981], [-17.192, 4.526, -12.748], [-1.673, 2.677, -12.764], [-9.682, 4.531, -12.761], [-12.324, 1.924, -12.214], [-4.298, 1.422, -11.968], [-14.934, 4.722, -11.701], [-7.614, 1.631, -11.818], [-18.244, 1.743, -11.598], [-3.828, 4.099, -11.659], [-7.505, 4.29, -11.406], [-0.108, 4.027, -11.248], [-11.498, 4.1, -11.146], [-2.056, 1.387, -9.737], [-13.228, 1.514, -9.653], [-5.743, 1.384, -9.677], [-9.382, 1.424, -9.577], [-17.212, 1.318, -9.522], [-15.146, 5.558, -9.508], [-3.802, 5.262, -9.482], [-0.149, 5.435, -9.344], [-11.351, 5.561, -9.322], [-7.611, 5.352, -9.277], [-1.952, 2.612, -7.725], [-13.298, 2.78, -7.678], [-5.699, 2.645, -7.664], [-17.162, 2.741, -7.665], [-9.505, 2.697, -7.629], [-15.234, 4.089, -7.704], [-3.829, 4.004, -7.617], [-11.374, 4.087, -7.564], [-0.074, 4.003, -7.566], [-7.576, 3.99, -7.511], [-13.343, 1.387, -5.772], [-9.517, 1.358, -5.722], [-5.697, 1.338, -5.742], [-1.916, 1.35, -5.755], [-17.144, 1.367, -5.754], [-11.44, 0.038, -5.665], [-7.615, 0.027, -5.656], [-3.796, -0.01, -5.7], [-0.002, 0.012, -5.69], [-15.236, 0.004, -5.731], [-11.43, 4.041, -3.81], [-7.62, 4.041, -3.81], [-3.81, 4.041, -3.81], [0.0, 4.041, -3.81], [-15.24, 4.041, -3.81], [-9.525, 2.694, -3.81], [-5.715, 2.694, -3.81], [-1.905, 2.694, -3.81], [-17.144, 2.694, -3.81], [-13.335, 2.694, -3.81], [-9.525, 1.347, -1.905], [-5.715, 1.347, -1.905], [-1.905, 1.347, -1.905], [-17.144, 1.347, -1.905], [-13.335, 1.347, -1.905], [-7.62, 0.0, -1.905], [-3.81, 0.0, -1.905], [0.0, 0.0, -1.905], [-15.24, 0.0, -1.905], [-11.43, 0.0, -1.905], [-7.62, 4.041, 0.0], [-3.81, 4.041, 0.0], [0.0, 4.041, 0.0], [-15.24, 4.041, 0.0], [-11.43, 4.041, 0.0], [-5.715, 2.694, 0.0], [-1.905, 2.694, 0.0], [-17.144, 2.694, 0.0], [-13.335, 2.694, 0.0], [-9.525, 2.694, 0.0], [-5.715, 1.347, 1.905], [-1.905, 1.347, 1.905], [-17.144, 1.347, 1.905], [-13.335, 1.347, 1.905], [-9.525, 1.347, 1.905], [-3.81, 0.0, 1.905], [0.0, 0.0, 1.905], [-15.24, 0.0, 1.905], [-11.43, 0.0, 1.905], [-7.62, 0.0, 1.905], [-3.81, 4.041, 3.81], [0.0, 4.041, 3.81], [-15.24, 4.041, 3.81], [-11.43, 4.041, 3.81], [-7.62, 4.041, 3.81], [-1.905, 2.694, 3.81], [-17.144, 2.694, 3.81], [-13.335, 2.694, 3.81], [-9.525, 2.694, 3.81], [-5.715, 2.694, 3.81], [-1.934, 1.366, 5.741], [-17.131, 1.34, 5.735], [-13.342, 1.341, 5.748], [-9.509, 1.341, 5.715], [-5.707, 1.385, 5.797], [-0.017, 0.053, 5.628], [-15.224, -0.016, 5.702], [-11.426, 0.003, 5.69], [-7.59, 0.002, 5.714], [-3.84, 0.002, 5.712], [0.001, 3.999, 7.464], [-11.468, 3.993, 7.565], [-15.236, 3.998, 7.635], [-7.568, 4.035, 7.639], [-3.835, 4.106, 7.684], [-9.507, 2.734, 7.59], [-1.965, 2.74, 7.63], [-17.133, 2.681, 7.63], [-13.335, 2.612, 7.702], [-5.689, 2.677, 7.775], [-0.05, 5.472, 9.128], [-15.232, 5.39, 9.41], [-11.463, 5.368, 9.406], [-9.459, 1.215, 9.358], [-7.429, 5.41, 9.479], [-3.87, 5.468, 9.551], [-1.913, 1.457, 9.581], [-17.131, 1.433, 9.633], [-13.39, 1.357, 9.702], [-5.679, 1.539, 9.861], [-0.134, 4.291, 11.147], [-11.105, 3.844, 11.166], [-0.022, 1.686, 11.556], [-9.995, 1.749, 11.532], [-7.134, 4.323, 11.582], [-3.95, 4.37, 11.649], [-15.116, 4.41, 11.791], [-15.258, 1.691, 11.954], [-3.73, 1.699, 12.607], [-7.266, 1.79, 12.591], [-12.584, 4.943, 12.86], [-9.256, 4.538, 12.877], [-17.531, 4.505, 13.077], [-1.88, 4.385, 13.053], [-17.332, 1.865, 13.414], [-13.045, 2.02, 13.402], [-5.591, 4.452, 13.775], [-10.418, 1.856, 14.233], [-14.953, 3.727, 14.467], [-0.904, 1.616, 14.432], [-5.604, 1.751, 14.567], [-15.561, 1.033, 14.839], [-8.035, 0.51, 14.819], [-3.281, 3.008, 14.89], [-10.494, 4.63, 15.013], [-12.552, 3.319, 15.195], [-0.846, 4.287, 15.264], [-17.766, 0.158, 15.34], [-7.979, 3.176, 15.604], [-3.374, 0.338, 15.686], [-12.901, 0.521, 15.836], [-17.539, 2.919, 15.918], [-11.186, 3.088, 17.372], [-6.459, 0.423, 17.176], [-1.804, 2.993, 17.318], [-15.974, 0.179, 17.408], [-14.373, 2.971, 17.464], [-9.628, 0.42, 17.184], [-4.946, 3.163, 17.006], [-0.175, 0.346, 17.441], [-12.847, 0.252, 18.873], [-8.037, 3.007, 18.614], [-3.27, 0.365, 18.766], [-17.587, 3.021, 18.864], [-15.25, 1.593, 19.569], [-10.52, 4.267, 19.634], [-5.295, 1.915, 19.245], [-0.888, 4.446, 19.58], [-12.826, 2.923, 19.607], [-8.303, 0.048, 19.412], [-3.196, 3.202, 19.508], [-17.616, 0.329, 19.6], [-15.248, 4.29, 20.321], [-10.407, 1.566, 20.28], [-5.632, 4.251, 20.416], [-0.876, 1.792, 20.309]]}, "structure_relaxed_in_r2scan": {"lattice_angstrom": [[0.0, 5.388, 0.0], [-19.049, 0.0, 0.0], [-0.503, -1.782, 37.225]], "species": ["Zr", "Zr", "Zr", "Zr", "Zr", "Zr", "Zr", "Zr", "Ni", "Ni", "Ni", "Zn", "Zr", "Ni", "S", "Ni", "Zr", "Ni", "Ni", "S", "Ni", "Zr", "Zr", "Zr", "Zr", "Zr", "S", "Zr", "Zn", "S", "S", "S", "S", "S", "S", "S", "S", "S", "Zn", "Zn", "Zn", "Zn", "Zn", "Zn", "Zn", "Zn", "Zn", "Zn", "S", "S", "S", "S", "S", "S", "S", "S", "S", "S", "Zn", "Zn", "Zn", "Zn", "Zn", "S", "S", "S", "S", "S", "Zn", "Zn", "Zn", "Zn", "Zn", "S", "S", "S", "S", "S", "Zn", "Zn", "Zn", "Zn", "Zn", "S", "S", "S", "S", "S", "Zn", "Zn", "Zn", "Zn", "Zn", "S", "S", "S", "S", "S", "Zn", "Zn", "Zn", "Zn", "Zn", "S", "S", "S", "S", "S", "Zn", "Zn", "Zn", "Zn", "Zn", "S", "S", "S", "S", "S", "Zn", "Zn", "Zn", "Zn", "Zn", "S", "S", "S", "S", "S", "Zn", "Zn", "Zn", "Zn", "Zn", "Zn", "Zn", "Zn", "S", "Zn", "Zn", "S", "S", "S", "S", "S", "S", "Zr", "Zn", "S", "S", "S", "Zr", "Zr", "Zr", "Zr", "Zr", "Zr", "Zr", "Ni", "S", "Zr", "Zr", "Zr", "Zr", "Ni", "Zn", "Ni", "Ni", "Ni", "Ni", "Ni", "Ni", "Zr", "Zr", "Zr", "Zr", "Zr", "Zr", "Zr", "Zr", "Zr", "Zr", "Zr", "Zr", "Zr", "Zr", "Zr", "Zr", "Ni", "Ni", "Ni", "Ni", "Ni", "Ni", "Ni", "Ni", "Zr", "Zr", "Zr", "Zr"], "cartesian_positions_angstrom": [[-6.291, 3.195, -16.454], [-16.042, 3.464, -15.611], [-17.523, 0.746, -15.462], [-3.284, 3.552, -15.427], [-8.061, 0.466, -15.563], [-13.056, 3.199, -15.456], [-1.529, 0.947, -15.207], [-11.409, 0.503, -15.381], [-0.687, 3.745, -14.455], [-10.678, 3.099, -14.535], [-4.011, 1.099, -14.756], [-8.167, 3.198, -14.575], [-14.491, 0.417, -13.978], [-6.126, 1.918, -14.117], [-16.387, 1.999, -13.384], [-2.857, 5.007, -13.289], [-5.824, 4.401, -13.393], [-14.454, 3.099, -13.134], [-12.351, 4.57, -13.194], [-9.708, 1.61, -13.324], [-0.531, 0.197, -12.802], [-17.41, 4.27, -12.952], [-1.622, 2.684, -12.453], [-9.676, 4.608, -12.734], [-12.241, 1.936, -12.304], [-4.348, 1.463, -12.1], [-15.246, 4.65, -11.7], [-7.508, 1.591, -11.927], [-18.107, 1.644, -11.603], [-3.892, 4.076, -11.564], [-7.529, 4.271, -11.38], [-0.005, 3.991, -11.06], [-11.488, 4.082, -11.137], [-2.012, 1.394, -9.704], [-13.219, 1.475, -9.69], [-5.731, 1.392, -9.71], [-9.388, 1.425, -9.594], [-17.169, 1.333, -9.467], [-15.138, 5.515, -9.565], [-3.804, 5.306, -9.488], [-0.088, 5.479, -9.265], [-11.341, 5.538, -9.331], [-7.614, 5.37, -9.288], [-1.939, 2.637, -7.72], [-13.294, 2.744, -7.731], [-5.688, 2.654, -7.701], [-17.132, 2.77, -7.653], [-9.502, 2.687, -7.657], [-15.203, 4.091, -7.69], [-3.822, 4.024, -7.614], [-11.375, 4.068, -7.554], [-0.056, 4.012, -7.505], [-7.573, 3.994, -7.518], [-13.329, 1.391, -5.765], [-9.514, 1.359, -5.718], [-5.699, 1.353, -5.746], [-1.919, 1.356, -5.739], [-17.127, 1.371, -5.733], [-11.438, 0.035, -5.678], [-7.612, 0.029, -5.672], [-3.802, -0.0, -5.704], [0.007, 0.04, -5.672], [-15.218, 0.007, -5.742], [-11.43, 4.041, -3.81], [-7.62, 4.041, -3.81], [-3.81, 4.041, -3.81], [0.0, 4.041, -3.81], [-15.24, 4.041, -3.81], [-9.525, 2.694, -3.81], [-5.715, 2.694, -3.81], [-1.905, 2.694, -3.81], [-17.144, 2.694, -3.81], [-13.335, 2.694, -3.81], [-9.525, 1.347, -1.905], [-5.715, 1.347, -1.905], [-1.905, 1.347, -1.905], [-17.144, 1.347, -1.905], [-13.335, 1.347, -1.905], [-7.62, 0.0, -1.905], [-3.81, 0.0, -1.905], [0.0, 0.0, -1.905], [-15.24, 0.0, -1.905], [-11.43, 0.0, -1.905], [-7.62, 4.041, 0.0], [-3.81, 4.041, 0.0], [0.0, 4.041, 0.0], [-15.24, 4.041, 0.0], [-11.43, 4.041, 0.0], [-5.715, 2.694, 0.0], [-1.905, 2.694, 0.0], [-17.144, 2.694, 0.0], [-13.335, 2.694, 0.0], [-9.525, 2.694, 0.0], [-5.715, 1.347, 1.905], [-1.905, 1.347, 1.905], [-17.144, 1.347, 1.905], [-13.335, 1.347, 1.905], [-9.525, 1.347, 1.905], [-3.81, 0.0, 1.905], [0.0, 0.0, 1.905], [-15.24, 0.0, 1.905], [-11.43, 0.0, 1.905], [-7.62, 0.0, 1.905], [-3.81, 4.041, 3.81], [0.0, 4.041, 3.81], [-15.24, 4.041, 3.81], [-11.43, 4.041, 3.81], [-7.62, 4.041, 3.81], [-1.905, 2.694, 3.81], [-17.144, 2.694, 3.81], [-13.335, 2.694, 3.81], [-9.525, 2.694, 3.81], [-5.715, 2.694, 3.81], [-1.929, 1.37, 5.734], [-17.136, 1.342, 5.726], [-13.351, 1.342, 5.733], [-9.516, 1.343, 5.694], [-5.706, 1.386, 5.775], [-0.017, 0.05, 5.647], [-15.233, -0.017, 5.714], [-11.435, 0.011, 5.695], [-7.595, 0.011, 5.719], [-3.832, 0.005, 5.722], [-0.001, 4.0, 7.479], [-11.476, 3.988, 7.543], [-15.248, 3.988, 7.622], [-7.576, 4.045, 7.628], [-3.826, 4.109, 7.683], [-9.512, 2.74, 7.585], [-1.959, 2.728, 7.657], [-17.145, 2.662, 7.656], [-13.343, 2.602, 7.715], [-5.691, 2.688, 7.759], [-0.061, 5.45, 9.177], [-15.258, 5.383, 9.408], [-11.47, 5.368, 9.397], [-9.478, 1.213, 9.313], [-7.44, 5.426, 9.483], [-3.88, 5.47, 9.569], [-1.921, 1.448, 9.587], [-17.162, 1.416, 9.634], [-13.397, 1.332, 9.68], [-5.686, 1.558, 9.808], [-0.206, 4.284, 11.196], [-11.15, 3.848, 11.138], [-0.097, 1.682, 11.657], [-9.918, 1.838, 11.479], [-7.148, 4.416, 11.608], [-3.935, 4.46, 11.708], [-15.185, 4.368, 11.758], [-15.331, 1.632, 11.995], [-3.72, 1.756, 12.621], [-7.274, 1.864, 12.639], [-12.64, 4.964, 12.814], [-9.276, 4.553, 12.865], [-17.609, 4.488, 13.141], [-1.911, 4.422, 13.166], [-17.375, 1.876, 13.476], [-13.088, 1.992, 13.377], [-5.624, 4.544, 13.834], [-10.426, 1.848, 14.174], [-15.008, 3.698, 14.463], [-0.967, 1.629, 14.515], [-5.619, 1.795, 14.579], [-15.603, 0.996, 14.842], [-8.108, 0.554, 14.831], [-3.298, 3.056, 14.96], [-10.523, 4.658, 14.981], [-12.543, 3.328, 15.063], [-0.922, 4.258, 15.375], [-17.835, 0.141, 15.356], [-8.056, 3.241, 15.587], [-3.379, 0.393, 15.836], [-12.958, 0.539, 15.761], [-17.596, 2.891, 15.98], [-11.221, 3.128, 17.277], [-6.476, 0.521, 17.134], [-1.876, 2.924, 17.447], [-16.007, 0.081, 17.38], [-14.396, 2.933, 17.395], [-9.671, 0.501, 17.138], [-5.055, 3.275, 16.908], [-0.246, 0.311, 17.472], [-12.751, 0.266, 18.782], [-8.033, 3.074, 18.553], [-3.109, 0.281, 18.976], [-17.52, 2.96, 18.824], [-15.094, 1.513, 19.482], [-10.467, 4.253, 19.572], [-5.038, 1.914, 19.063], [-0.745, 4.362, 19.66], [-12.759, 2.908, 19.537], [-8.309, 0.098, 19.331], [-3.02, 3.188, 19.741], [-17.512, 0.285, 19.561], [-15.064, 4.199, 20.241], [-10.352, 1.56, 20.224], [-5.597, 4.189, 20.192], [-0.724, 1.775, 20.385]]}}, {"contact_face": "(101)", "contact_strains_percent": [5.5, -3.7], "area_angstrom2": 82.1, "formula": "Ni24S55Zn48Zr48", "electron_barrier_eV": 1.13, "hole_barrier_eV": 2.23, "interface_energy_J_per_m2": -0.49, "rough_electron_barriers_at_the_semiconductors_upper_and_lower_faces_from_the_field_in_its_middle_eV": [1.37, 0.89], "k_mesh": [4, 2, 1], "largest_force_eV_per_angstrom": 0.1, "relaxation_settled": true, "thickest_mixed_layer_angstrom": 1.7, "contact_atoms": 72, "contact_atoms_over_3.6_angstrom_from_the_semiconductors": 44, "structure_from_the_learned_potential": {"lattice_angstrom": [[3.81, 5.388, 0.0], [-11.43, 5.388, 0.0], [4.955, -2.842, 40.651]], "species": ["Zr", "Zr", "Zr", "Ni", "Ni", "Ni", "Zr", "Zr", "Zr", "Zr", "S", "Zr", "Zr", "Ni", "Ni", "Zr", "Zr", "Zr", "Zn", "Zn", "S", "Ni", "S", "S", "S", "S", "S", "S", "S", "Zn", "Zn", "Zn", "Zn", "Zn", "Zn", "Zn", "Zn", "S", "S", "S", "S", "S", "S", "S", "S", "Zn", "Zn", "Zn", "Zn", "S", "S", "S", "S", "Zn", "Zn", "Zn", "Zn", "S", "S", "S", "S", "Zn", "Zn", "Zn", "Zn", "S", "S", "S", "S", "Zn", "Zn", "Zn", "Zn", "S", "S", "S", "S", "Zn", "Zn", "Zn", "Zn", "S", "S", "S", "S", "Zn", "Zn", "Zn", "Zn", "S", "S", "S", "S", "Zn", "Zn", "Zn", "Zn", "S", "S", "Zn", "S", "S", "Zn", "Zn", "Zn", "Zn", "Zn", "S", "S", "Zn", "S", "Zn", "S", "S", "Zn", "S", "S", "Zr", "Zn", "S", "S", "Zr", "Zr", "Ni", "Ni", "S", "Ni", "Zr", "Zr", "Zr", "Zr", "Zr", "Zr", "Ni", "Ni", "Zr", "Ni", "Zr", "Zr", "Zr", "Zr", "Zr", "Ni", "Ni", "Ni", "Zr", "Zr", "Zr", "Zr", "Zr", "Zr", "Ni", "Ni", "Ni", "Zr", "Zr", "Zr", "Zr", "Zr", "Zr", "Ni", "Ni", "Ni", "Zr", "Zr", "Zr", "Zr", "Zr", "Zr", "Ni", "Ni", "Ni", "Zr", "Zr", "Zr"], "cartesian_positions_angstrom": [[-4.126, 3.884, -15.475], [-5.334, 9.23, -15.399], [0.968, 3.918, -15.417], [-10.446, 6.558, -15.208], [-0.363, 6.404, -15.138], [-5.441, 6.428, -15.023], [-1.572, 1.893, -14.747], [-2.893, 7.176, -14.726], [-7.832, 7.338, -14.676], [-7.979, 10.193, -13.549], [-9.369, 5.577, -13.493], [-6.66, 4.545, -13.388], [-1.684, 4.548, -13.298], [0.906, 5.411, -13.187], [-4.271, 5.429, -13.087], [-4.103, 2.35, -12.893], [1.111, 2.525, -12.581], [-5.491, 7.65, -12.384], [-1.479, 1.589, -11.927], [-2.739, 7.064, -11.876], [-7.831, 8.376, -11.87], [-8.193, 6.209, -11.747], [0.021, 4.436, -11.406], [-3.582, 4.242, -11.38], [-7.746, 3.99, -11.187], [-9.611, 6.729, -9.76], [-5.656, 6.781, -9.66], [-1.904, 6.842, -9.594], [-1.893, 1.405, -9.538], [-3.774, 5.458, -9.37], [-0.025, 5.519, -9.361], [-7.552, 5.487, -9.357], [3.784, 5.565, -9.189], [-9.554, 8.042, -7.743], [-5.662, 8.055, -7.711], [-1.926, 8.141, -7.65], [-1.893, 2.747, -7.609], [-7.622, 9.346, -7.626], [0.019, 4.056, -7.601], [-3.806, 4.054, -7.572], [-7.635, 4.087, -7.561], [-5.71, 6.762, -5.75], [-1.899, 6.759, -5.751], [-9.544, 6.748, -5.778], [-1.892, 1.35, -5.738], [-7.623, 5.426, -5.662], [-3.807, 5.414, -5.676], [-0.0, -0.018, -5.704], [0.005, 5.403, -5.684], [-7.62, 4.041, -3.81], [-3.81, 4.041, -3.81], [-7.62, 9.429, -3.81], [0.0, 4.041, -3.81], [-5.715, 8.082, -3.81], [-5.715, 2.694, -3.81], [-9.525, 8.082, -3.81], [-1.905, 2.694, -3.81], [-5.715, 6.735, -1.905], [-1.905, 6.735, -1.905], [-9.525, 6.735, -1.905], [-1.905, 1.347, -1.905], [-7.62, 5.388, -1.905], [-3.81, 5.388, -1.905], [0.0, 0.0, -1.905], [0.0, 5.388, -1.905], [-7.62, 4.041, 0.0], [-3.81, 4.041, 0.0], [-7.62, 9.429, 0.0], [0.0, 4.041, 0.0], [-5.715, 8.082, 0.0], [-5.715, 2.694, 0.0], [-9.525, 8.082, 0.0], [-1.905, 2.694, 0.0], [-5.715, 6.735, 1.905], [-1.905, 6.735, 1.905], [-9.525, 6.735, 1.905], [-1.905, 1.347, 1.905], [-7.62, 5.388, 1.905], [-3.81, 5.388, 1.905], [0.0, 0.0, 1.905], [0.0, 5.388, 1.905], [-7.62, 4.041, 3.81], [-3.81, 4.041, 3.81], [-7.62, 9.429, 3.81], [0.0, 4.041, 3.81], [-5.715, 8.082, 3.81], [-5.715, 2.694, 3.81], [1.905, 2.694, 3.81], [-1.905, 2.694, 3.81], [-5.68, 6.711, 5.715], [-1.944, 6.763, 5.804], [-9.496, 6.735, 5.7], [-1.922, 1.37, 5.723], [-7.576, 5.365, 5.72], [-3.797, 5.325, 5.775], [-0.001, 0.066, 5.629], [-0.047, 5.432, 5.689], [-7.567, 9.382, 7.431], [-0.044, 4.124, 7.608], [1.849, 2.838, 7.479], [-7.57, 4.028, 7.652], [-3.842, 3.977, 7.74], [-1.888, 2.714, 7.632], [-5.653, 8.062, 7.612], [-1.904, 7.951, 7.878], [-7.443, 10.795, 9.151], [-7.626, 5.661, 9.239], [-9.58, 6.958, 9.404], [-1.791, 1.216, 9.48], [-3.973, 5.427, 9.564], [-5.741, 6.903, 9.581], [-0.002, 5.25, 9.695], [-1.943, 6.586, 9.849], [-7.12, 9.48, 11.306], [-0.232, 3.464, 11.316], [-5.008, 4.212, 11.463], [-8.001, 5.421, 11.583], [-0.928, 0.686, 11.887], [-9.487, 7.535, 11.778], [-3.064, 1.702, 12.433], [-4.182, 7.717, 12.53], [-6.625, 7.223, 12.552], [-1.683, 7.375, 12.579], [-6.768, 4.338, 13.074], [-8.314, 9.238, 13.234], [-1.921, 4.862, 13.234], [0.278, 2.1, 13.436], [-9.549, 4.967, 13.471], [-4.322, 5.225, 13.636], [0.556, 4.796, 13.701], [-2.7, 2.633, 14.77], [-9.234, 7.748, 15.06], [-4.211, 8.034, 15.076], [-5.403, 3.334, 15.127], [-6.77, 8.605, 15.226], [-0.471, 0.371, 15.376], [-0.249, 3.219, 15.594], [-6.792, 5.8, 15.535], [-1.683, 5.989, 15.662], [-9.343, 5.091, 16.974], [0.865, 5.24, 16.997], [-4.207, 5.187, 16.96], [-5.513, 7.659, 17.353], [0.9, 2.228, 17.451], [-4.159, 2.356, 17.211], [-8.028, 8.472, 17.752], [-1.695, 3.14, 17.738], [-2.904, 8.478, 17.744], [-6.78, 5.874, 19.01], [-0.409, 0.499, 19.002], [-1.689, 5.939, 19.038], [-4.236, 6.682, 19.395], [-9.287, 6.653, 19.418], [0.87, 6.708, 19.359], [-5.488, 9.204, 19.719], [0.858, 3.845, 19.722], [-4.223, 3.84, 19.708], [-2.939, 8.52, 21.101], [-8.029, 8.518, 21.105], [-1.675, 3.131, 21.107], [-2.943, 5.659, 21.454], [-8.023, 5.653, 21.442], [2.128, 5.66, 21.421], [-5.493, 6.441, 21.796], [-10.568, 6.44, 21.789], [-0.39, 6.431, 21.811], [-4.189, 3.859, 23.105], [-5.503, 9.265, 23.099], [0.829, 3.853, 23.107], [-1.691, 4.639, 23.547], [-6.75, 4.656, 23.468], [-8.063, 10.011, 23.465], [-2.917, 7.173, 23.82], [-8.063, 7.158, 23.822], [-1.69, 1.776, 23.834]]}, "structure_relaxed_in_r2scan": {"lattice_angstrom": [[3.81, 5.388, 0.0], [-11.43, 5.388, 0.0], [5.008, -2.813, 40.573]], "species": ["Zr", "Zr", "Zr", "Ni", "Ni", "Ni", "Zr", "Zr", "Zr", "Zr", "S", "Zr", "Zr", "Ni", "Ni", "Zr", "Zr", "Zr", "Zn", "Zn", "S", "Ni", "S", "S", "S", "S", "S", "S", "S", "Zn", "Zn", "Zn", "Zn", "Zn", "Zn", "Zn", "Zn", "S", "S", "S", "S", "S", "S", "S", "S", "Zn", "Zn", "Zn", "Zn", "S", "S", "S", "S", "Zn", "Zn", "Zn", "Zn", "S", "S", "S", "S", "Zn", "Zn", "Zn", "Zn", "S", "S", "S", "S", "Zn", "Zn", "Zn", "Zn", "S", "S", "S", "S", "Zn", "Zn", "Zn", "Zn", "S", "S", "S", "S", "Zn", "Zn", "Zn", "Zn", "S", "S", "S", "S", "Zn", "Zn", "Zn", "Zn", "S", "S", "Zn", "S", "S", "Zn", "Zn", "Zn", "Zn", "Zn", "S", "S", "Zn", "S", "Zn", "S", "S", "Zn", "S", "S", "Zr", "Zn", "S", "S", "Zr", "Zr", "Ni", "Ni", "S", "Ni", "Zr", "Zr", "Zr", "Zr", "Zr", "Zr", "Ni", "Ni", "Zr", "Ni", "Zr", "Zr", "Zr", "Zr", "Zr", "Ni", "Ni", "Ni", "Zr", "Zr", "Zr", "Zr", "Zr", "Zr", "Ni", "Ni", "Ni", "Zr", "Zr", "Zr", "Zr", "Zr", "Zr", "Ni", "Ni", "Ni", "Zr", "Zr", "Zr", "Zr", "Zr", "Zr", "Ni", "Ni", "Ni", "Zr", "Zr", "Zr"], "cartesian_positions_angstrom": [[-4.111, 3.896, -15.486], [-5.326, 9.26, -15.392], [0.954, 3.934, -15.414], [-10.487, 6.554, -15.159], [-0.368, 6.389, -15.171], [-5.392, 6.448, -15.01], [-1.573, 1.896, -14.769], [-2.876, 7.178, -14.702], [-7.794, 7.294, -14.652], [-7.992, 10.166, -13.499], [-9.396, 5.572, -13.498], [-6.572, 4.53, -13.369], [-1.669, 4.542, -13.304], [0.886, 5.402, -13.192], [-4.259, 5.434, -13.051], [-4.096, 2.316, -12.918], [1.093, 2.505, -12.555], [-5.474, 7.668, -12.424], [-1.505, 1.614, -11.953], [-2.754, 7.077, -11.858], [-7.841, 8.326, -11.886], [-8.21, 6.187, -11.751], [0.022, 4.443, -11.4], [-3.559, 4.212, -11.369], [-7.743, 4.013, -11.208], [-9.623, 6.735, -9.74], [-5.649, 6.773, -9.62], [-1.922, 6.841, -9.569], [-1.901, 1.414, -9.553], [-3.779, 5.432, -9.379], [-0.032, 5.528, -9.371], [-7.554, 5.502, -9.373], [3.771, 5.583, -9.171], [-9.558, 8.041, -7.751], [-5.66, 8.056, -7.705], [-1.933, 8.138, -7.647], [-1.898, 2.74, -7.623], [-7.627, 9.347, -7.616], [0.012, 4.056, -7.6], [-3.808, 4.041, -7.553], [-7.636, 4.093, -7.561], [-5.712, 6.762, -5.734], [-1.901, 6.756, -5.736], [-9.546, 6.752, -5.765], [-1.892, 1.351, -5.731], [-7.624, 5.431, -5.67], [-3.808, 5.418, -5.681], [-0.001, -0.017, -5.71], [0.004, 5.405, -5.694], [-7.62, 4.041, -3.81], [-3.81, 4.041, -3.81], [-7.62, 9.429, -3.81], [0.0, 4.041, -3.81], [-5.715, 8.082, -3.81], [-5.715, 2.694, -3.81], [-9.525, 8.082, -3.81], [-1.905, 2.694, -3.81], [-5.715, 6.735, -1.905], [-1.905, 6.735, -1.905], [-9.525, 6.735, -1.905], [-1.905, 1.347, -1.905], [-7.62, 5.388, -1.905], [-3.81, 5.388, -1.905], [0.0, 0.0, -1.905], [0.0, 5.388, -1.905], [-7.62, 4.041, 0.0], [-3.81, 4.041, 0.0], [-7.62, 9.429, 0.0], [0.0, 4.041, 0.0], [-5.715, 8.082, 0.0], [-5.715, 2.694, 0.0], [-9.525, 8.082, 0.0], [-1.905, 2.694, 0.0], [-5.715, 6.735, 1.905], [-1.905, 6.735, 1.905], [-9.525, 6.735, 1.905], [-1.905, 1.347, 1.905], [-7.62, 5.388, 1.905], [-3.81, 5.388, 1.905], [0.0, 0.0, 1.905], [0.0, 5.388, 1.905], [-7.62, 4.041, 3.81], [-3.81, 4.041, 3.81], [-7.62, 9.429, 3.81], [0.0, 4.041, 3.81], [-5.715, 8.082, 3.81], [-5.715, 2.694, 3.81], [1.905, 2.694, 3.81], [-1.905, 2.694, 3.81], [-5.68, 6.715, 5.705], [-1.946, 6.769, 5.792], [-9.497, 6.736, 5.688], [-1.914, 1.378, 5.718], [-7.577, 5.371, 5.724], [-3.798, 5.328, 5.784], [-0.0, 0.07, 5.642], [-0.043, 5.449, 5.69], [-7.573, 9.389, 7.439], [-0.036, 4.138, 7.588], [1.842, 2.84, 7.478], [-7.569, 4.028, 7.637], [-3.836, 3.982, 7.731], [-1.874, 2.731, 7.647], [-5.655, 8.072, 7.608], [-1.897, 7.952, 7.892], [-7.46, 10.798, 9.171], [-7.611, 5.66, 9.231], [-9.574, 6.952, 9.386], [-1.781, 1.249, 9.478], [-3.966, 5.428, 9.583], [-5.734, 6.908, 9.559], [0.024, 5.273, 9.711], [-1.945, 6.596, 9.834], [-7.19, 9.477, 11.324], [-0.174, 3.503, 11.355], [-4.999, 4.21, 11.47], [-8.001, 5.407, 11.562], [-0.954, 0.728, 11.94], [-9.436, 7.532, 11.758], [-3.093, 1.721, 12.463], [-4.222, 7.728, 12.557], [-6.648, 7.192, 12.614], [-1.712, 7.384, 12.653], [-6.802, 4.329, 13.064], [-8.349, 9.239, 13.272], [-1.948, 4.869, 13.245], [0.351, 2.111, 13.411], [-9.592, 4.973, 13.43], [-4.347, 5.248, 13.653], [0.522, 4.836, 13.745], [-2.74, 2.658, 14.794], [-9.244, 7.717, 15.074], [-4.273, 8.048, 15.085], [-5.418, 3.321, 15.143], [-6.796, 8.6, 15.26], [-0.494, 0.372, 15.431], [-0.26, 3.217, 15.6], [-6.833, 5.752, 15.575], [-1.734, 5.987, 15.693], [-9.359, 5.088, 17.028], [0.837, 5.213, 17.037], [-4.232, 5.188, 16.985], [-5.536, 7.628, 17.372], [0.901, 2.2, 17.45], [-4.169, 2.318, 17.249], [-8.013, 8.473, 17.756], [-1.701, 3.144, 17.736], [-2.925, 8.5, 17.725], [-6.767, 5.854, 19.034], [-0.417, 0.482, 19.004], [-1.702, 5.927, 19.044], [-4.223, 6.666, 19.396], [-9.275, 6.632, 19.419], [0.865, 6.7, 19.355], [-5.468, 9.144, 19.724], [0.866, 3.777, 19.721], [-4.232, 3.772, 19.707], [-2.932, 8.545, 21.084], [-8.023, 8.546, 21.075], [-1.669, 3.168, 21.072], [-2.93, 5.639, 21.43], [-8.006, 5.636, 21.431], [2.134, 5.65, 21.397], [-5.465, 6.434, 21.78], [-10.557, 6.437, 21.763], [-0.37, 6.443, 21.771], [-4.159, 3.843, 23.093], [-5.484, 9.232, 23.037], [0.849, 3.834, 23.066], [-1.647, 4.661, 23.498], [-6.719, 4.652, 23.436], [-8.049, 10.034, 23.424], [-2.879, 7.158, 23.774], [-8.026, 7.16, 23.755], [-1.656, 1.784, 23.766]]}}, {"contact_face": "(101)", "contact_strains_percent": [5.6, -3.9], "area_angstrom2": 82.1, "formula": "Ni15S62Zn54Zr36", "electron_barrier_eV": 0.88, "hole_barrier_eV": 2.48, "interface_energy_J_per_m2": -0.53, "rough_electron_barriers_at_the_semiconductors_upper_and_lower_faces_from_the_field_in_its_middle_eV": [0.81, 0.94], "k_mesh": [6, 2, 1], "largest_force_eV_per_angstrom": 0.046, "relaxation_settled": true, "thickest_mixed_layer_angstrom": 2.3, "contact_atoms": 51, "contact_atoms_over_3.6_angstrom_from_the_semiconductors": 25, "structure_from_the_learned_potential": {"lattice_angstrom": [[0.0, 5.388, 0.0], [-15.24, 0.0, 0.0], [2.216, 1.202, 39.416]], "species": ["Zr", "Zr", "Ni", "Zr", "Ni", "Ni", "Zr", "Zr", "Zr", "S", "S", "Zr", "Zr", "Zr", "S", "S", "Zn", "S", "Zn", "S", "S", "Zn", "Zn", "S", "S", "Zn", "S", "S", "Zn", "S", "Zn", "Zn", "S", "Zn", "Zn", "Zn", "Zn", "Zn", "S", "S", "S", "S", "S", "S", "S", "S", "Zn", "Zn", "Zn", "Zn", "S", "S", "S", "S", "Zn", "Zn", "Zn", "Zn", "S", "S", "S", "S", "Zn", "Zn", "Zn", "Zn", "S", "S", "S", "S", "Zn", "Zn", "Zn", "Zn", "S", "S", "S", "S", "Zn", "Zn", "Zn", "Zn", "S", "S", "S", "S", "Zn", "Zn", "Zn", "Zn", "S", "S", "S", "S", "Zn", "Zn", "Zn", "Zn", "S", "S", "S", "S", "Zn", "Zn", "Zn", "Zn", "Zn", "Zn", "S", "Zn", "S", "Zn", "S", "S", "Zn", "S", "Zn", "S", "Zn", "S", "S", "Zr", "Zn", "S", "S", "Zn", "Zr", "Zr", "S", "S", "S", "Zr", "Zr", "Zr", "Ni", "Zr", "Ni", "Ni", "Zr", "Zr", "Zr", "Zr", "Zr", "Ni", "Ni", "Ni", "Zr", "Zr", "Zr", "Zr", "Zr", "Zr", "Ni", "Ni", "Ni", "Zr", "Zr", "Zr", "Zr", "Zr", "Zr", "Ni", "Ni", "Ni", "Zr", "Zr", "Zr"], "cartesian_positions_angstrom": [[-8.202, 4.011, -16.539], [-3.096, 2.076, -15.702], [-10.728, 4.043, -15.933], [-13.208, 0.175, -15.72], [-5.675, 2.62, -15.86], [-0.606, 0.036, -15.602], [-9.897, 1.49, -15.582], [-5.251, 5.18, -15.239], [-15.079, 2.81, -15.128], [-7.757, 0.269, -14.666], [-11.152, 5.348, -14.158], [-2.262, 4.832, -13.8], [-7.5, 2.711, -13.886], [-11.883, 3.011, -13.775], [-1.813, 2.104, -13.461], [-5.062, 1.943, -13.726], [-14.593, 4.832, -13.37], [-13.838, 1.608, -13.189], [-9.596, 2.472, -11.844], [-7.559, 3.925, -11.618], [-3.727, 4.345, -11.535], [-5.496, 2.842, -11.445], [-1.953, 2.864, -11.222], [-11.537, 3.814, -11.324], [-0.048, 4.185, -11.229], [-13.518, 2.688, -11.076], [-9.511, 1.293, -9.736], [-5.71, 1.384, -9.65], [-7.611, 5.362, -9.681], [-1.924, 1.434, -9.448], [-11.387, 5.339, -9.545], [-3.808, 5.469, -9.493], [-13.321, 1.265, -9.344], [-0.04, 5.47, -9.318], [-9.498, 2.63, -7.759], [-5.743, 2.687, -7.675], [-13.295, 2.718, -7.521], [-1.939, 2.748, -7.524], [-7.626, 4.051, -7.733], [-3.847, 4.071, -7.64], [-11.38, 4.02, -7.626], [-0.003, 4.028, -7.528], [-13.309, 1.327, -5.678], [-9.503, 1.366, -5.775], [-5.739, 1.36, -5.754], [-1.928, 1.336, -5.696], [-11.382, -0.009, -5.712], [-7.631, -0.029, -5.75], [-3.847, 0.005, -5.698], [0.004, 0.029, -5.658], [-11.43, 4.041, -3.81], [-7.62, 4.041, -3.81], [-3.81, 4.041, -3.81], [0.0, 4.041, -3.81], [-9.525, 2.694, -3.81], [-5.715, 2.694, -3.81], [-1.905, 2.694, -3.81], [-13.335, 2.694, -3.81], [-9.525, 1.347, -1.905], [-5.715, 1.347, -1.905], [-1.905, 1.347, -1.905], [-13.335, 1.347, -1.905], [-7.62, 0.0, -1.905], [-3.81, 0.0, -1.905], [0.0, 0.0, -1.905], [-11.43, 0.0, -1.905], [-7.62, 4.041, 0.0], [-3.81, 4.041, 0.0], [0.0, 4.041, 0.0], [-11.43, 4.041, 0.0], [-5.715, 2.694, 0.0], [-1.905, 2.694, 0.0], [-13.335, 2.694, 0.0], [-9.525, 2.694, 0.0], [-5.715, 1.347, 1.905], [-1.905, 1.347, 1.905], [-13.335, 1.347, 1.905], [-9.525, 1.347, 1.905], [-3.81, 0.0, 1.905], [0.0, 0.0, 1.905], [-11.43, 0.0, 1.905], [-7.62, 0.0, 1.905], [-3.81, 4.041, 3.81], [0.0, 4.041, 3.81], [-11.43, 4.041, 3.81], [-7.62, 4.041, 3.81], [-1.905, 2.694, 3.81], [-13.335, 2.694, 3.81], [-9.525, 2.694, 3.81], [-5.715, 2.694, 3.81], [-1.91, 1.366, 5.798], [-13.352, 1.338, 5.714], [-9.527, 1.36, 5.729], [-5.693, 1.329, 5.693], [-0.035, -0.002, 5.705], [-11.428, 0.018, 5.671], [-7.617, 0.015, 5.687], [-3.779, -0.03, 5.734], [-11.44, 4.068, 7.583], [-0.034, 4.02, 7.635], [-7.624, 4.058, 7.597], [-3.766, 4.011, 7.671], [-13.35, 2.73, 7.561], [-5.704, 2.716, 7.549], [-9.521, 2.724, 7.614], [-1.903, 2.612, 7.795], [-11.457, 0.151, 9.359], [-0.026, 5.354, 9.482], [-5.689, 1.256, 9.367], [-7.651, 5.412, 9.488], [-13.407, 1.412, 9.495], [-3.77, 5.316, 9.606], [-9.535, 1.427, 9.576], [-1.872, 1.305, 9.86], [-5.759, 2.688, 11.07], [-11.518, 4.317, 11.297], [-13.312, 2.891, 11.264], [-7.611, 4.008, 11.346], [-9.644, 2.915, 11.382], [-0.157, 4.006, 11.55], [-3.977, 4.038, 11.499], [-0.839, 1.216, 12.432], [-3.502, 5.5, 13.197], [-13.534, 1.436, 13.256], [-5.582, 1.694, 13.271], [-14.406, 4.355, 13.648], [-11.343, 5.458, 13.706], [-6.236, 4.274, 13.646], [-10.364, 2.751, 13.715], [-8.696, 0.174, 13.815], [-1.339, 2.252, 14.745], [-1.767, 4.952, 15.171], [-12.35, 3.0, 15.287], [-7.082, 1.449, 15.328], [-9.807, 1.429, 15.466], [-3.934, 2.211, 15.421], [-4.525, 5.048, 15.466], [-14.909, 3.368, 15.869], [-14.153, 0.534, 15.837], [-9.103, 4.004, 15.799], [-1.284, 2.092, 17.395], [-11.457, 0.196, 17.167], [-6.299, 3.93, 17.044], [-5.551, 1.204, 17.404], [-0.591, 4.793, 17.724], [-10.85, 2.808, 17.564], [-3.223, 4.941, 17.844], [-13.488, 3.112, 18.134], [-8.42, 1.314, 17.919], [-3.932, 2.322, 19.167], [-14.129, 0.443, 19.455], [-9.098, 4.046, 19.161], [-6.595, 2.573, 19.496], [-1.535, 0.762, 19.725], [-11.73, 4.22, 19.712], [-5.936, 5.2, 19.777], [-0.869, 3.331, 20.207], [-11.103, 1.439, 20.075], [-3.265, 4.986, 21.254], [-13.42, 2.919, 21.545], [-8.319, 1.282, 21.158], [-7.669, 3.9, 21.444], [-2.55, 2.129, 21.797], [-12.662, 0.099, 21.817], [-5.192, 2.47, 21.993], [-0.295, 0.486, 22.323], [-10.335, 4.023, 22.123]]}, "structure_relaxed_in_r2scan": {"lattice_angstrom": [[0.0, 5.388, 0.0], [-15.24, 0.0, 0.0], [2.222, 1.253, 39.364]], "species": ["Zr", "Zr", "Ni", "Zr", "Ni", "Ni", "Zr", "Zr", "Zr", "S", "S", "Zr", "Zr", "Zr", "S", "S", "Zn", "S", "Zn", "S", "S", "Zn", "Zn", "S", "S", "Zn", "S", "S", "Zn", "S", "Zn", "Zn", "S", "Zn", "Zn", "Zn", "Zn", "Zn", "S", "S", "S", "S", "S", "S", "S", "S", "Zn", "Zn", "Zn", "Zn", "S", "S", "S", "S", "Zn", "Zn", "Zn", "Zn", "S", "S", "S", "S", "Zn", "Zn", "Zn", "Zn", "S", "S", "S", "S", "Zn", "Zn", "Zn", "Zn", "S", "S", "S", "S", "Zn", "Zn", "Zn", "Zn", "S", "S", "S", "S", "Zn", "Zn", "Zn", "Zn", "S", "S", "S", "S", "Zn", "Zn", "Zn", "Zn", "S", "S", "S", "S", "Zn", "Zn", "Zn", "Zn", "Zn", "Zn", "S", "Zn", "S", "Zn", "S", "S", "Zn", "S", "Zn", "S", "Zn", "S", "S", "Zr", "Zn", "S", "S", "Zn", "Zr", "Zr", "S", "S", "S", "Zr", "Zr", "Zr", "Ni", "Zr", "Ni", "Ni", "Zr", "Zr", "Zr", "Zr", "Zr", "Ni", "Ni", "Ni", "Zr", "Zr", "Zr", "Zr", "Zr", "Zr", "Ni", "Ni", "Ni", "Zr", "Zr", "Zr", "Zr", "Zr", "Zr", "Ni", "Ni", "Ni", "Zr", "Zr", "Zr"], "cartesian_positions_angstrom": [[-8.163, 3.98, -16.55], [-3.064, 2.007, -15.65], [-10.673, 3.962, -15.937], [-13.134, 0.026, -15.905], [-5.628, 2.627, -15.842], [-0.518, 0.015, -15.644], [-9.86, 1.485, -15.53], [-5.176, 5.177, -15.195], [-15.058, 2.659, -15.081], [-7.7, 0.224, -14.68], [-11.173, 5.261, -14.255], [-2.114, 4.788, -13.801], [-7.459, 2.702, -13.915], [-11.918, 2.967, -13.757], [-1.805, 2.085, -13.421], [-5.061, 1.971, -13.674], [-14.482, 4.814, -13.464], [-13.806, 1.569, -13.024], [-9.635, 2.453, -11.886], [-7.6, 3.893, -11.6], [-3.758, 4.351, -11.526], [-5.512, 2.841, -11.431], [-1.995, 2.873, -11.213], [-11.564, 3.85, -11.32], [-0.12, 4.246, -11.28], [-13.58, 2.765, -11.032], [-9.526, 1.308, -9.728], [-5.732, 1.38, -9.624], [-7.638, 5.349, -9.704], [-1.947, 1.45, -9.434], [-11.407, 5.365, -9.554], [-3.821, 5.469, -9.507], [-13.347, 1.298, -9.324], [-0.06, 5.489, -9.354], [-9.509, 2.638, -7.769], [-5.752, 2.694, -7.677], [-13.312, 2.737, -7.512], [-1.946, 2.766, -7.525], [-7.636, 4.056, -7.725], [-3.856, 4.079, -7.632], [-11.394, 4.032, -7.622], [-0.014, 4.048, -7.538], [-13.313, 1.331, -5.668], [-9.508, 1.37, -5.767], [-5.744, 1.364, -5.745], [-1.93, 1.344, -5.692], [-11.385, -0.004, -5.722], [-7.637, -0.026, -5.762], [-3.852, 0.012, -5.709], [-0.001, 0.035, -5.673], [-11.43, 4.041, -3.81], [-7.62, 4.041, -3.81], [-3.81, 4.041, -3.81], [0.0, 4.041, -3.81], [-9.525, 2.694, -3.81], [-5.715, 2.694, -3.81], [-1.905, 2.694, -3.81], [-13.335, 2.694, -3.81], [-9.525, 1.347, -1.905], [-5.715, 1.347, -1.905], [-1.905, 1.347, -1.905], [-13.335, 1.347, -1.905], [-7.62, 0.0, -1.905], [-3.81, 0.0, -1.905], [0.0, 0.0, -1.905], [-11.43, 0.0, -1.905], [-7.62, 4.041, 0.0], [-3.81, 4.041, 0.0], [0.0, 4.041, 0.0], [-11.43, 4.041, 0.0], [-5.715, 2.694, 0.0], [-1.905, 2.694, 0.0], [-13.335, 2.694, 0.0], [-9.525, 2.694, 0.0], [-5.715, 1.347, 1.905], [-1.905, 1.347, 1.905], [-13.335, 1.347, 1.905], [-9.525, 1.347, 1.905], [-3.81, 0.0, 1.905], [0.0, 0.0, 1.905], [-11.43, 0.0, 1.905], [-7.62, 0.0, 1.905], [-3.81, 4.041, 3.81], [0.0, 4.041, 3.81], [-11.43, 4.041, 3.81], [-7.62, 4.041, 3.81], [-1.905, 2.694, 3.81], [-13.335, 2.694, 3.81], [-9.525, 2.694, 3.81], [-5.715, 2.694, 3.81], [-1.913, 1.373, 5.784], [-13.354, 1.345, 5.71], [-9.53, 1.368, 5.727], [-5.699, 1.335, 5.691], [-0.038, 0.007, 5.71], [-11.431, 0.025, 5.679], [-7.623, 0.02, 5.699], [-3.783, -0.022, 5.741], [-11.446, 4.077, 7.578], [-0.037, 4.028, 7.616], [-7.63, 4.068, 7.598], [-3.783, 4.02, 7.658], [-13.352, 2.735, 7.575], [-5.718, 2.725, 7.56], [-9.525, 2.735, 7.626], [-1.915, 2.626, 7.803], [-11.478, 0.171, 9.364], [-0.035, 5.354, 9.478], [-5.71, 1.275, 9.374], [-7.664, 5.416, 9.517], [-13.424, 1.435, 9.505], [-3.781, 5.338, 9.606], [-9.547, 1.437, 9.573], [-1.888, 1.32, 9.815], [-5.77, 2.707, 11.092], [-11.526, 4.315, 11.274], [-13.321, 2.906, 11.328], [-7.633, 4.016, 11.361], [-9.659, 2.918, 11.407], [-0.174, 4.058, 11.526], [-3.966, 4.05, 11.477], [-0.878, 1.172, 12.447], [-3.531, 5.501, 13.2], [-13.563, 1.404, 13.267], [-5.586, 1.706, 13.275], [-14.401, 4.358, 13.652], [-11.36, 5.412, 13.727], [-6.207, 4.329, 13.692], [-10.402, 2.765, 13.718], [-8.713, 0.182, 13.869], [-1.39, 2.269, 14.707], [-1.781, 4.94, 15.182], [-12.368, 2.976, 15.281], [-7.083, 1.522, 15.313], [-9.82, 1.443, 15.474], [-3.932, 2.216, 15.44], [-4.54, 5.085, 15.509], [-14.927, 3.321, 15.836], [-14.117, 0.476, 15.89], [-9.093, 4.023, 15.831], [-1.299, 2.052, 17.355], [-11.457, 0.17, 17.189], [-6.306, 3.948, 17.066], [-5.549, 1.178, 17.426], [-0.578, 4.778, 17.695], [-10.835, 2.786, 17.57], [-3.195, 4.881, 17.881], [-13.477, 3.064, 18.094], [-8.415, 1.272, 17.905], [-3.892, 2.293, 19.138], [-14.095, 0.406, 19.437], [-9.076, 3.999, 19.166], [-6.562, 2.542, 19.487], [-1.472, 0.777, 19.727], [-11.715, 4.178, 19.679], [-5.877, 5.165, 19.746], [-0.851, 3.356, 20.157], [-11.075, 1.398, 20.041], [-3.235, 5.037, 21.234], [-13.403, 2.876, 21.473], [-8.31, 1.261, 21.13], [-7.65, 3.888, 21.428], [-2.467, 2.161, 21.8], [-12.682, 0.015, 21.765], [-5.135, 2.5, 21.919], [-0.25, 0.438, 22.31], [-10.323, 3.948, 22.053]]}}], "notes_on_the_results": {"notes": ["in cells 1, 2, 3 and 4 the two interfaces together are rich in the semiconductor's anions, as the search could choose among a face's endings and add atoms; a real contact with fewer to draw on could have another barrier", "in all of its cells the two crystals have mixed, so the interface isn't abrupt: the barrier there is that of the mixed layer found, and not of the contact's own crystal and face, and the interface energy includes the heat of that reaction, as far as this thin cell and short search let it go", "the search could add or remove atoms at the chemical potentials given, as if from a reservoir, and the interface energy includes what that gained; had the two crystals been their only source, with pure elements left over, the same cells would give 0.16 J/m², or less if those elements reacted in turn", "the calculated gap is 0.2 to 0.4 eV narrower than the measured one"]}, "run_times": ["structure search with the learned potential PET-MAD, 7 runs (167 to 218 atoms): 402 to 1,370 s each on 16 vCPUs (AMD EPYC, Intel Xeon).", "r²SCAN relaxation in our DFT code, 2 runs (192 to 199 atoms): 524 to 702 s each on 60 vCPUs (Intel Xeon).", "r²SCAN single point in our DFT code (192 atoms): 1,049 s on 60 vCPUs (Intel Xeon).", "r²SCAN single point in our DFT code (199 atoms): 192 s on 60 vCPUs (AMD EPYC).", "r²SCAN relaxation in our DFT code, 2 runs (167 to 175 atoms): 231 to 533 s each on 16 vCPUs (AMD EPYC).", "r²SCAN single point in our DFT code, 2 runs (167 to 175 atoms): 262 to 342 s each on 16 vCPUs (AMD EPYC, Intel Xeon)."]}